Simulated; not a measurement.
{"formula": "Zr4NbC5", "space_group": "I4/mmm", "property": "relaxed structure and formation energy", "method": {"name": "r²SCAN", "program": "dft", "known_error": "On alloys and other crystals with few anions or none in our tests, it missed measured formation enthalpies by 0.05 eV per atom and volumes by 1.5% on average. Its competing phases and elements may have used any of our builds. Put on one zero, their energies agreed within 0.13 meV per atom in nine of ten, but about one magnetic run in fifty ended in another state."}, "notes": ["A learned potential took the relaxation's first steps, and DFT finished it. No distortion of lower symmetry was looked for, except any that an order of spins or orbitals brings, so the crystal may be unstable against one.", "The hull is built from a list of measured and predicted phases of these elements, in the same method. Most of those were relaxed by a learned potential and then loosely by DFT, which in a few left the potential's cell as it was.", "In our tests the cohesive energies of 22 transition metals missed by 0.4 eV per atom on average, and a compound carries its elements' errors in proportion.", "The states at the Fermi level are averaged over about 0.1 eV.", "A label such as Zr1 counts that element's sites, in the structure's order.", "The formation energy is relative to ω-Zr (lower in r²SCAN than its usual form), bcc Nb and graphite.", "Our list of phases has no other structure of this formula, so none was compared."], "values": {"formation_energy_eV_per_atom": -0.929, "energy_above_hull_meV_per_atom": 17, "cohesive_energy_eV_per_atom": 7.66, "band_gap_eV": 0.0, "states_at_fermi_level_per_eV_per_atom": 0.21, "unenhanced_sommerfeld_coefficient_mJ_per_K2_per_mol_of_atoms": 0.5, "density_g_per_cm3": 6.78, "volume_Å3_per_atom": 12.67, "magnetic_order": "none", "dimensions_of_bonding": 3, "is_polar": false, "nearest_neighbours_Å": {"Nb–C": 2.24, "Zr–C": 2.29}, "neighbours": {"Zr1": "6 C (4 at 2.33, 1 at 2.36 and 1 at 2.40 Å) and 12 Zr (4 at 3.30 and 8 at 3.31 Å) [ZrC₆ octahedron]", "Zr2": "6 C (1 at 2.29, 4 at 2.33 and 1 at 2.35 Å), 4 Nb at 3.27 Å and 8 Zr (4 at 3.30 and 4 at 3.31 Å) [ZrC₆ octahedron]", "Nb": "6 C (2 at 2.24 and 4 at 2.33 Å), 8 Zr at 3.27 Å and 4 Nb at 3.30 Å [NbC₆ octahedron]", "C1": "2 Zr at 2.29 Å and 4 Nb at 2.33 Å", "C2": "1 Nb at 2.24 Å and 5 Zr (4 at 2.33 and 1 at 2.40 Å)", "C3": "6 Zr (4 at 2.33, 1 at 2.35 and 1 at 2.36 Å)"}, "lowest_mixture_of_other_formulas": [{"formula": "Zr5NbC6", "space_group": "C2/m", "share_of_atoms": 0.9, "formation_energy_eV_per_atom": -0.957, "structure_is_from": "Alexandria"}, {"formula": "ZrNbC2", "space_group": "R-3m", "share_of_atoms": 0.1, "formation_energy_eV_per_atom": -0.845, "structure_is_from": "the Materials Project"}], "energy_above_that_mixture_meV_per_atom": 17}, "structure": {"cell": {"a": 3.3, "c": 23.276}, "sites": [["Zr", "4e", 0, 0, 0.1995], ["Zr", "4e", 0, 0, 0.4015], ["Nb", "2a", 0, 0, 0], ["C", "2b", 0, 0, 0.5], ["C", "4e", 0, 0, 0.0963], ["C", "4e", 0, 0, 0.3007]], "relaxed_in": "r²SCAN", "before_relaxation": {"source": "a calculated one, made by putting other elements into a structure from the Materials Project or the Crystallography Open Database and relaxing it with the learned potential PET-OMat", "space_group": "I4/mmm", "cell": {"a": 3.299, "c": 23.311}, "sites": [["Zr", "4e", 0, 0, 0.1995], ["Zr", "4e", 0, 0, 0.4015], ["Nb", "2a", 0, 0, 0], ["C", "2b", 0, 0, 0.5], ["C", "4e", 0, 0, 0.097], ["C", "4e", 0, 0, 0.3005]]}}, "notes_on_the_results": {"notes": ["Through its 6 C, Zr1 shares edges with 12 Zr, and corners with 5 Zr (Zr–C–Zr 180°) and 1 Nb. Through its 6 C, Zr2 shares edges with 8 Zr and 4 Nb, and corners with 6 Zr (Zr–C–Zr 178 to 180°). Through its 6 C, Nb shares edges with 8 Zr and 4 Nb, and corners with 2 Zr and 4 Nb (Nb–C–Nb 180°).", "No lower state came from starting with parallel spins."]}, "run_times": {"relaxation_and_ground_state": ["The learned potential PET-MAD, first guess at the structure, which DFT may not use (10 atoms): 13 s on 4 vCPUs (AMD EPYC).", "r²SCAN single point, 5 runs (10 atoms): from 6 s (256 k-points, light settings) to 11 s (675 k-points) on 4 vCPUs (AMD EPYC), summing to 43 s.", "r²SCAN relaxation (10 atoms, 288 k-points, 5 steps): 11 s on 4 vCPUs (AMD EPYC).", "r²SCAN relaxation (10 atoms, 675 k-points, 4 steps): 9 s on 16 vCPUs (AMD EPYC).", "r²SCAN single point with band energies (10 atoms, 400 k-points, bands at 157 k-points): 8 s on 16 vCPUs (AMD EPYC).", "Together these used 9.0 vCPU-minutes."]}}